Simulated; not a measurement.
{"formula": "Rb4Y3PuO8", "space_group": "R-3m", "property": "effective masses", "method": {"name": "r²SCAN without spin–orbit coupling or phonons, as the bare bands' conductivity masses, averaged over each edge's carriers at 300 K", "program": "The DFT code and BoltzTraP2 26.3.1"}, "notes": ["A carrier's mass is the harmonic mean over directions.", "The distance to the next band is the least at one k-point, among the states within 0.1 eV of the edge.", "The masses are averaged over magnetic domains.", "A density-of-states mass is that of one band with both spins which would hold as many carriers.", "The moments are held in their order, which a real crystal may have lost at 300 K. Another order, even of nearly the same energy, can halve or double a heavy mass.", "The calculated cell is nearly 4 copies of a smaller one. That folds the bands, so the next band can be the same one, brought from another wavevector.", "In reality an actinide's 5f bands are much changed by spin–orbit coupling and by correlation, which are left out, so the figures for any edge that is made of them are only a rough guide.", "The remaining notes are on the crystal's structure and ground state.", "A partly filled 5f shell has several states in r²SCAN, and a calculation can end in one that is up to 0.1 eV per atom above the lowest, with another gap and another ranking of the magnetic orders.", "r²SCAN puts the filled 5f levels of plutonium too high and the empty ones too low, so the real gap may be much wider than r²SCAN's, as it was by 1.5 to 2 eV in our tests of three dioxides.", "With spin–orbit coupling a gap in r²SCAN is usually too narrow, so it needn't be nearer the real one than the gap without.", "r²SCAN can choose the wrong magnetic order, or give one to a crystal that really has none."], "caution": "Some of these results are doubtful; see the notes after them.", "values": {"electron_mass_mₑ": 0.61, "electron_masses_by_direction_mₑ": {"in the ab plane": 0.58, "along c": 0.69}, "electron_density_of_states_mass_mₑ": 0.37, "effective_density_of_conduction_states_at_300_K_per_cm3": 5.7e+18, "distance_to_the_next_conduction_band_of_its_spin_eV": 0.14, "distance_to_the_conduction_bottom_of_the_other_spin_eV": 0.21, "hole_mass_mₑ": 31, "hole_masses_by_direction_mₑ": {"in the ab plane": 28, "along c": 39}, "hole_density_of_states_mass_mₑ": 6.5, "effective_density_of_valence_states_at_300_K_per_cm3": 4.2e+20, "distance_to_the_next_valence_band_of_its_spin_eV": 0.09, "distance_to_the_valence_top_of_the_other_spin_eV": "over 3"}, "structure": {"cell": {"a": 7.036, "c": 19.523}, "sites": [["Rb", "3a", 0, 0, 0], ["Rb", "9e", 0.5, 0, 0], ["Y", "9d", 0.5, 0, 0.5], ["Pu", "3b", 0, 0, 0.5], ["O", "6c", 0, 0, 0.2255], ["O", "18h", 0.1629, 0.8371, 0.1077]], "relaxed_in": "r²SCAN", "starting_structure": "a calculated one from the Alexandria database"}, "ground_state": {"method": "r²SCAN", "program": "dft", "energy_above_hull_meV_per_atom": 11, "magnetic_order": "ferromagnetic", "kind_of_order_is_decided_in_this_method": false}, "notes_on_the_results": {"notes": ["Holes: 28.1 mₑ in the ab plane and 38.6 along c, with a harmonic mean of 30.9. Their density-of-states mass, that of one band with both spins which would hold as many carriers as all their valleys do, is 6.52 mₑ. At the edge's own wavevector, the next band of its spin lies 0.09 eV lower. Among the states within 0.1 eV of the edge, that vertical distance is no smaller. The other spin's edge lies about 3.26 eV lower.", "The gap of these bands, 0.68 eV, is well under HSE06's, 2.06, so their edges may be other states than the real ones, or have other shapes.", "The remaining notes are on the crystal's structure and ground state.", "The ground state's moments on plutonium are the spins alone, without the orbital moments that spin–orbit coupling brings. The real moments on plutonium, and their order, may be quite different, or they may vanish.", "The magnetic order is undecided, since the lowest states are too close to rank with confidence. The spins lie 7.0 Å or more apart and hardly couple, so they would be paramagnetic at all but the lowest temperatures.", "A distortion to a lower symmetry strains the crystal by up to 0.2%, which is averaged out in the structure that is given."], "on_the_method": {"known_error": "We have no test on magnets or on bands as narrow as its holes', whose masses depend strongly on the functional, and whose real carriers often hop as small polarons."}}, "run_times": {"this_property": ["r²SCAN single point with band energies, 5 runs (16 atoms, 135 k-points, spin-polarised): from 51 s (bands at 58 k-points) to 2.3 min (bands at 320 k-points) on 16 vCPUs (Intel Xeon), summing to 7.5 min.", "BoltzTraP2, band interpolation and Boltzmann transport (16 atoms, 10 bands, 283 irreducible k-points): 7 s on 4 vCPUs (AMD EPYC).", "Together these used 2.0 vCPU-hours."]}}